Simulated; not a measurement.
{"formula": "YTa3N6", "space_group": "P2_1/m", "property": "Seebeck coefficient against doping and temperature", "of": {"carriers": "electrons"}, "method": {"name": "Boltzmann equation at a constant relaxation time, on r²SCAN's bands with spin–orbit coupling", "program": "The DFT code and BoltzTraP2 26.3.1", "known_error": "In our tests on 18 doped crystals with gaps under 1 eV in r²SCAN, it missed 76 measured coefficients by 24 μV/K in the median, and nine in ten by under 100. Our checks add no k-points between the lines that a note describes, so a value can occasionally be off by several times what they show, above all where many bands cross near an edge, as in a supercell."}, "notes": ["Each mass is that of one parabolic band with as many electrons and the same conductivity or Seebeck coefficient. Those are of the electrons alone, and count the undoped crystal's own among them.", "The values without an axis are for grains of all orientations side by side. In so low a symmetry the axes are the conductivity's principal ones, which are found anew at each doping and temperature.", "While one sign of carrier conducts, the coefficient depends on how the relaxation time changes with energy, and not on its length. The second set of values has scattering in proportion to the density of states, which in doped crystals missed measurements by more, nearly always falling short, and sometimes had the wrong sign.", "The highest power factor is sought among the dopings of 10¹⁷ to 10²¹ per cm³ that give the coefficient the carriers' own sign, and leave the Fermi level within 0.5 eV of the gap.", "Doping only moves the Fermi level in the static crystal's bands, which is crude at 10²¹ per cm³. Phonon drag and polarons are left out, and whether the crystal can be so doped or so heated isn't calculated."], "caution": "Some of these results are doubtful; see the notes after them.", "structure": {"cell": {"a": 8.531, "b": 3.151, "c": 8.862, "beta": 107.64}, "sites": [["Y", "2e", 0.0761, 0.25, 0.1959], ["Ta", "2e", 0.1641, 0.25, 0.5853], ["Ta", "2e", 0.4849, 0.25, 0.3273], ["Ta", "2e", 0.6807, 0.25, 0.0098], ["N", "2e", 0.1389, 0.25, 0.9496], ["N", "2e", 0.3866, 0.25, 0.5332], ["N", "2e", 0.4719, 0.25, 0.0956], ["N", "2e", 0.6928, 0.25, 0.767], ["N", "2e", 0.7542, 0.25, 0.2732], ["N", "2e", 0.9259, 0.25, 0.5918]], "relaxed_in": "r²SCAN", "starting_structure": "a calculated one from the Alexandria database"}, "values": {"net_doping_per_cm3": [1e+18, 1e+19, 1e+20, 1e+21], "seebeck_coefficient_microvolt_per_K": {"300 K": [-494, -296, -115, -21], "600 K": [-570, -374, -183, -40], "900 K": [-323, -411, -226, -58]}, "seebeck_coefficient_with_scattering_by_density_of_states_microvolt_per_K": {"300 K": [-464, -267, -83, -16], "600 K": [-532, -336, -145, -30], "900 K": [-414, -377, -189, -40]}, "seebeck_coefficient_by_axis_microvolt_per_K": {"best conducting": {"300 K": [-495, -298, -118, -23], "600 K": [-576, -379, -189, -46], "900 K": [-375, -420, -233, -68]}, "second": {"300 K": [-489, -292, -109, -19], "600 K": [-561, -364, -173, -34], "900 K": [-352, -401, -215, -48]}, "third": {"300 K": [-514, -317, -132, -9], "600 K": [-588, -395, -198, -16], "900 K": [5, -399, -225, -29]}}, "conductivity_over_relaxation_time_1e18_per_ohm_m_s": {"300 K": [0.043, 0.43, 4.1, 26], "600 K": [0.039, 0.38, 3.6, 25], "900 K": [0.069, 0.35, 3.3, 24]}, "conductivity_over_relaxation_time_by_axis_1e18_per_ohm_m_s": {"best conducting": {"300 K": [0.064, 0.64, 6.2, 45], "600 K": [0.059, 0.59, 5.7, 44], "900 K": [0.11, 0.55, 5.3, 42]}, "second": {"300 K": [0.057, 0.56, 5.2, 29], "600 K": [0.048, 0.47, 4.4, 27], "900 K": [0.079, 0.41, 3.8, 25]}, "third": {"300 K": [0.0078, 0.078, 0.84, 4.5], "600 K": [0.0084, 0.084, 0.84, 4.5], "900 K": [0.024, 0.083, 0.78, 4.2]}}, "undoped_seebeck_coefficient_microvolt_per_K": {"600 K": -131, "900 K": -117}, "undoped_seebeck_coefficient_with_scattering_by_density_of_states_microvolt_per_K": {"600 K": -315, "900 K": -306}, "undoped_seebeck_coefficient_by_axis_microvolt_per_K": {"best conducting": {"600 K": -219, "900 K": -195}, "second": {"600 K": -237, "900 K": -169}, "third": {"600 K": 412, "900 K": 266}}, "undoped_conductivity_over_relaxation_time_1e18_per_ohm_m_s": {"600 K": 0.0022, "900 K": 0.056}, "undoped_conductivity_over_relaxation_time_by_axis_1e18_per_ohm_m_s": {"best conducting": {"600 K": 0.0032, "900 K": 0.082}, "second": {"600 K": 0.0025, "900 K": 0.062}, "third": {"600 K": 0.001, "900 K": 0.025}}, "undoped_carriers_of_each_sign_per_cm3": {"600 K": 3.4e+16, "900 K": 1e+18}, "fermi_level_above_the_conduction_band_bottom_eV": {"300 K": [-0.09, -0.03, 0.06, 0.33], "600 K": [-0.23, -0.11, 0.03, 0.33], "900 K": [-0.35, -0.21, -0.01, 0.32]}, "conductivity_mass_in_electron_masses": {"300 K": [0.66, 0.66, 0.69, 1.1], "600 K": [0.73, 0.74, 0.77, 1.1], "900 K": [0.82, 0.82, 0.86, 1.2]}, "seebeck_mass_in_electron_masses": {"300 K": [1.0, 0.99, 0.92, 0.69], "600 K": [0.92, 0.92, 0.89, 0.66], "900 K": [0.87, 0.87, 0.86, 0.66]}, "highest_power_factor_over_relaxation_time_1e10_W_per_m_K2_s": {"300 K": 5.7, "600 K": 12, "900 K": 18}, "doping_at_that_power_factor_per_cm3": {"300 K": 6e+19, "600 K": 1e+20, "900 K": 2e+20}, "seebeck_coefficient_at_that_power_factor_microvolt_per_K": {"300 K": -156, "600 K": -160, "900 K": -168}, "gap_of_these_bands_eV": 0.82}, "ground_state": {"method": "r²SCAN", "program": "dft", "energy_above_hull_meV_per_atom": 58, "magnetic_order": "none"}, "notes_on_the_results": {"notes": ["The undoped crystal's own electrons and holes change the coefficient by 10 μV/K or more up to 10¹⁸ per cm³ at 900 K, and the second set's often at heavier doping and lower temperature too. Those values hang on the gap, and on giving electrons and holes the same relaxation time. r²SCAN usually makes a gap too narrow. HSE06 gives these bands a gap of 1.29 eV.", "The bands have a gap of 0.82 eV, against a gap of 0.84 eV without spin–orbit coupling.", "Within 0.3 eV of their bottom, the conduction bands have minima at Γ (one valley).", "The sums count the calculated bands' states within 1.2 eV of the band edges, with BoltzTraP2's limit on the Fermi function's argument (fd._FD_XMAX) set to 60. For the second set, our script finds the mean squared velocity at each energy in bins of 0.005 meV, on up to eight randomly shifted k-meshes.", "BoltzTraP2 interpolated the bands from 621 k-points that symmetry leaves distinct, and misses further points near the edges by about 1 meV. The crystal's lattice planes lie up to 8.4 Å apart, so each k-point near a band edge was put on a line of 12 across the zone, at right angles to those planes. As a check, the sums were repeated with lines of half as many, and with a Fourier series that is smoother from one line to the next, each time with other random shifts. That changes the given tables of Seebeck coefficients and conductivities by 4% or less, with a coefficient's size taken as at least 86 μV/K and at most 500.", "The undoped values hang on the gap, and the coefficient above all on the assumption that electrons and holes have the same relaxation time. At 600 K they hold only for a perfect crystal, since a real one's defects can outnumber so few carriers. At 300 K so few carriers cross the gap that they aren't given.", "The remaining notes are on the crystal's structure and ground state.", "At its size, the gap in r²SCAN is typically 20 to 40% too narrow, by our tests, and can be under half the real one."]}, "run_times": {"this_property": ["r²SCAN+SOC single point with band energies, 3 runs (20 atoms, 84 k-points): from 28 s (bands at 56 k-points) to 41 s (bands at 107 k-points) on 16 vCPUs (AMD EPYC), summing to 1.8 min.", "r²SCAN+SOC single point with band energies, 2 runs (20 atoms, 84 k-points, bands at 206 k-points): 2.2 to 3.9 min each on 16 vCPUs (Intel Xeon).", "BoltzTraP2, band interpolation and Boltzmann transport, 3 runs (20 atoms, 12 bands): from 15 s (621 irreducible k-points) to 22 s (425 irreducible k-points) on 4 vCPUs (AMD EPYC), summing to 59 s.", "BoltzTraP2, band interpolation and search for valleys (20 atoms, 12 bands, 215 irreducible k-points): 3 s on 4 vCPUs (Intel Xeon).", "Together these used 2.2 vCPU-hours."]}}